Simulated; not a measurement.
{"formula": "BaLa2O4", "space_group": "Fd-3m", "property": "dielectric response", "method": {"name": "r²SCAN perturbation theory, at 0 K", "program": "dft", "known_error": "In our tests against measurements, in r²SCAN, electronic permittivities of main-group and closed-shell compounds were typically 4% too high (65 crystals), and static ones under 20 were 4% off (85, mostly measured at room temperature)."}, "notes": ["The indices and the reflectance, at normal incidence, hold well below the gap and above the vibrations, and the polarisability is by Clausius and Mossotti's relation.", "Tensors have x along a and y in the plane of a and b, and a Born tensor is that of the atom at its site's listed position, with a row for each direction of the field.", "The listed frequencies are harmonic, at Γ and transverse, with each degenerate set given once. Stability away from Γ wasn't calculated.", "The remaining notes are on the crystal's structure and ground state.", "The gap in r²SCAN is typically 20 to 30% too narrow, by our tests."], "caution": "The crystal's structure or ground state is in some doubt; see the notes after the results.", "structure": {"origin_choice": 2, "cell": {"a": 10.492}, "sites": [["Ba", "8a", 0.125, 0.125, 0.125], ["La", "16d", 0.5, 0.5, 0.5], ["O", "32e", 0.2679, 0.2679, 0.2679]], "relaxed_in": "r²SCAN", "starting_structure": "a calculated one from the Materials Project"}, "values": {"static_permittivity": 18.3, "electronic_permittivity": 3.71, "ionic_permittivity": 14.6, "refractive_index": 1.93, "principal_refractive_indices": [1.927, 1.927, 1.927], "birefringence": 0.0, "reflectance_below_the_gap": 0.1, "electronic_polarisability_Å3_per_formula_unit": 16.4, "static_permittivity_tensor": [[18.3, 0, 0], [0, 18.3, 0], [0, 0, 18.3]], "electronic_permittivity_tensor": [[3.71, 0, 0], [0, 3.71, 0], [0, 0, 3.71]], "born_charges_e": [{"site": "Ba", "mean": 2.7}, {"site": "La", "mean": 3.84, "tensor": [[3.84, 0.67, 0.67], [0.67, 3.84, 0.67], [0.67, 0.67, 3.84]]}, {"site": "O", "mean": -2.6, "tensor": [[-2.6, -0.02, -0.02], [-0.02, -2.6, -0.02], [-0.02, -0.02, -2.6]]}], "infrared_active_frequencies_cm-1": [97, 182, 206, 311], "permittivity_that_each_adds": [0.66, 5.73, 5.94, 2.28], "other_optical_frequencies_cm-1": [69, 102, 133, 222, 255, 262, 271, 294, 311, 411, 457, 488], "highest_polar_longitudinal_frequency_cm-1": 492}, "ground_state": {"method": "r²SCAN", "program": "dft", "energy_above_hull_meV_per_atom": 22, "magnetic_order": "none"}, "notes_on_the_results": {"notes": ["Of the 14.6 that the ions add to the mean permittivity, 5.94 comes from the vibration at 206 cm⁻¹ (kinetic energy 71% O and 25% La), 5.73 from that at 182 cm⁻¹ (70% La and 21% O) and 2.28 from that at 311 cm⁻¹ (88% O and 11% La). The lowest vibration that adds 0.1 or more is at 97 cm⁻¹ (58% Ba and 36% La), and adds 0.66. The polar vibrations' mean frequency, weighted by what each adds and taken over inverse squares, is 190 cm⁻¹.", "The lowest optical vibration's kinetic energy is 95% La, and the highest one's 100% O.", "The structure's symmetry forbids piezoelectricity.", "The remaining notes are on the crystal's structure and ground state.", "The crystal lies 22 meV per atom above another structure of this formula, one from the Materials Project in space group Pnma."]}, "run_times": {"this_property": ["r²SCAN DFPT Γ-point phonons, permittivity and Born charges with their ground state (14 atoms, 3×3×3 k-mesh, further k-points of its own for the field's response): 16 s on 16 vCPUs (AMD EPYC)."]}}